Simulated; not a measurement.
{"formula": "Ag2GeO3", "space_group": "P2_12_12_1", "property": "lattice thermal conductivity", "of": {"temperature_K": 600}, "method": {"name": "the phonons' Boltzmann equation with three-phonon, four-phonon and isotope scattering, and wave-like tunnelling between branches, on forces from r²SCAN", "program": "The DFT code, phono3py 4.13 and FourPhonon 1.3, with our own scripts for the force constants", "known_error": "In our tests near 300 K, some in PBEsol, crystals that were too anharmonic for this method or had imaginary modes came out at 0.3 to 4 times the measured value."}, "notes": ["The crystal is taken as perfectly ordered, and any mixing of its elements on one kind of site, as in a solid solution, would usually lower the conductivity, and greatly if their masses differ widely.", "An element's sites are numbered in the order in which the structure lists them.", "Wavevectors q are in the reciprocal axes of the conventional cell.", "The remaining notes are on the crystal's structure and ground state.", "r²SCAN puts Cu's and Ag's filled d levels too high, so such a compound's gap is typically 0.8 to 1.5 eV too narrow, and can close."], "caution": "Some of these results are doubtful; see the notes after them.", "structure": {"cell": {"a": 4.655, "b": 6.985, "c": 10.569}, "sites": [["Ag", "4a", 0.0174, 0.1039, 0.2729], ["Ag", "4a", 0.0905, 0.1292, 0.6245], ["Ge", "4a", 0.019, 0.6319, 0.5646], ["O", "4a", 0.1516, 0.9154, 0.959], ["O", "4a", 0.1945, 0.6436, 0.7107], ["O", "4a", 0.2279, 0.3282, 0.9404]], "relaxed_in": "r²SCAN", "starting_structure": "a calculated one from the Materials Project"}, "values": {"conductivity_W_per_m_K": null}, "ground_state": {"method": "r²SCAN", "program": "dft", "energy_above_hull_meV_per_atom": 15, "magnetic_order": "none"}, "notes_on_the_results": {"notes": ["The conductivity isn't settled, since at 600 K the calculated widths of its phonons are on average 9.7% of their frequencies, and we trust this perturbation theory only up to 8%. The fitted force constants give no imaginary phonon.", "The solution itself came to 0.96 W/(m K), as a mean over directions. That and the figures below may be far off, and count as no values. In our tests, crystals that were too anharmonic mostly came out at 0.4 to 0.9 times their measured conductivities, but CuI at 4 times. The force constants were fitted to the forces in 70 randomly displaced supercells, with Born charges found by perturbation theory with r²SCAN.", "By direction, the solution came to 1.10 W/(m K) along a, 0.80 along b and 0.97 along c.", "The heat capacity is 2.71 MJ/(m³ K). In displacements as large as classical thermal motion's, the cubic forces are 26% of the harmonic ones. The strongest bonds set that figure, which says little of a loosely held atom. Over all the modes, most of which carry little heat, the phonons' widths are on average 9.7% of their frequencies. Four-phonon collisions make 20% of the scattering of those that carry the heat.", "Half of the heat is carried by phonons below 35 cm⁻¹, and nine tenths below 209, in a spectrum that reaches 812 and whose widest gap runs from 555 to 716. Half is carried by free paths of over 4.9 nm, in modes that hold 1.1% of the heat capacity. Half is carried by phonons that are faster than 1.5 km/s, and half by those that live longer than 2.9 ps. These medians follow whichever modes still carry the heat, so more scattering can raise them.", "By frequency, in steps of 50 cm⁻¹ from zero, the shares of the heat are 70, 11, 5, 3, 2, 1, 1 and 3%, with 3% above 400. By branch, counted from the lowest at each wavevector, the first 6 carry 26, 19, 17, 8, 2 and 1%, and the other 66 together 27%.", "These are the 8 modes with the largest shares of the heat on this mesh of 315 wavevectors, each with its number of equivalent wavevectors, its frequency, speed and lifetime, and their joint share: branch 3 at q = (1/9, 0, 0), ×2, 33 cm⁻¹, 3.8 km/s, 8.9 ps, 4.7%; branch 3 at q = (0, 0, 1/5), ×2, 26 cm⁻¹, 3.7 km/s, 11 ps, 4.0%; branch 3 at q = (0, 1/7, 0), ×2, 25 cm⁻¹, 3.5 km/s, 9.1 ps, 3.3%; branch 1 at q = (1/9, 0, 1/5), ×4, 15 cm⁻¹, 1.4 km/s, 19 ps, 2.1%; branch 1 at q = (1/9, 1/7, 1/5), ×8, 18 cm⁻¹, 1.5 km/s, 9.2 ps, 2.0%; branch 2 at q = (1/9, 1/7, 1/5), ×8, 20 cm⁻¹, 1.6 km/s, 6.5 ps, 1.7%; branch 1 at q = (0, 1/7, 1/5), ×4, 14 cm⁻¹, 1.4 km/s, 16 ps, 1.7%; branch 1 at q = (1/9, 1/7, 0), ×4, 14 cm⁻¹, 1.4 km/s, 14 ps, 1.5%. The modes nearest Γ also stand for the longer waves that the mesh misses, so their shares, and those of the lowest frequencies, depend on the mesh. The four-phonon rates are sampled at random, so the lifetime and share of a mode that is scattered mostly that way can be far off.", "It would be 13% higher without four-phonon scattering, the same with one isotope of each element, and the same by relaxation times. Tunnelling between modes gives 53% of it, or 0.51 W/(m K), which is left out of the shares of the heat above. Our own correction for the longest sound waves, which phono3py's mesh samples poorly, gives 6% of the conductivity. In grains of 100 nm, whose walls scatter every phonon, it is 0.92 W/(m K), or 96% as much. That includes 0.51 W/(m K) of tunnelling, which was calculated again with the walls' scattering added to the modes' widths. Of the heat in those grains, tunnelling aside, half is carried below 37 cm⁻¹ and nine tenths below 233, and the lowest three branches carry 59%. With tunnelling, the conductivity within such a grain is 1.05 W/(m K) along a, 0.77 along b and 0.93 along c. Tunnelling isn't calculated again for the mean values without four-phonon scattering and with one isotope of each element, but is held at 0.51 W/(m K).", "By the fitted force constants, the lowest optical mode at Γ is 37 cm⁻¹, with 85% of its kinetic energy on Ag (57% on Ag1 and 27% on Ag2); and the lowest mode of the waves that double the cell, at q = (0, 0, 1/2), is 26 cm⁻¹, with 70% of its kinetic energy on Ag (36% on Ag1 and 34% on Ag2), 17% on Ge and 13% on O. Under 40 cm⁻¹ the fit can be off by tens of cm⁻¹, and can hide a weak instability. A mode can be low because its atoms are heavy, so these shares needn't show which atom is held most loosely.", "At 600 K its phonons are strongly damped. Heat then also shifts their frequencies, which is left out, and can change the value by a third or more.", "A separate calculation of its harmonic spectrum, by frozen waves, found no imaginary mode at its own wavevectors."]}, "run_times": {"this_property": ["Drawing of randomly displaced supercells: 2 s on 4 vCPUs (AMD EPYC).", "r²SCAN single point, 7 runs: from 72 s (72 atoms, 3×3×3 k-mesh) to 4.1 min (120 atoms, 40 k-points) on 16 vCPUs (AMD EPYC), summing to 15 min.", "r²SCAN single point, 26 runs: from 44 s (96 atoms, 24 k-points) to 4.8 min (120 atoms, 16 k-points) on 16 vCPUs, summing to 50 min.", "r²SCAN single point, 7 runs: from 5 s (96 atoms, 24 k-points) to 6 s (120 atoms, 24 k-points) on one H100 GPU, summing to 36 s.", "r²SCAN single point, 34 runs: from 76 s (72 atoms, 24 k-points) to 5.1 min (72 atoms, 36 k-points) on 4 vCPUs, summing to 92 min.", "r²SCAN DFPT permittivity and Born charges with their ground state (24 atoms, 120 k-points, 440-point k-mesh for the density and further k-points of its own for the field's response): 12 min on 16 vCPUs (Intel Xeon).", "phono3py and FourPhonon, phonon Boltzmann transport with three-phonon scattering and randomly sampled four-phonon processes, after a fit of force constants to given forces (24 atoms, 315 three-phonon q-points): 8.2 min on 16 vCPUs (AMD EPYC).", "Together these used 29 vCPU-hours and 36 s of an H100."]}}